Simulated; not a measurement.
{"formula": "BaZn2Sn2", "space_group": "P4/nmm", "property": "thermal expansion", "method": {"name": "the quasi-harmonic approximation to first order (Grüneisen's relation), by finite displacements in r²SCAN", "program": "The DFT code for the forces and stresses, with our own scripts for the phonons and their sums", "known_error": "In our test of r²SCAN on 24 metals, mostly elements, the mean coefficient near 300 K was typically 10% from the measured one, and nine in ten were within 27%, while along an axis r²SCAN and PBEsol differed by up to 7 × 10⁻⁶/K in seven metals, and by 17 in a layered one."}, "notes": ["The phonons are frozen waves at one special wavevector, in a supercell of 40 atoms, with the crystal pulled and pushed by up to 0.8%.", "The modes and the stiffness are kept as at 0 K, so above 300 K a real crystal's coefficient usually rises further than these do.", "The full quasi-harmonic approximation, which lets the crystal soften as it swells, is no surer than the first order. Here the full approximation takes each frequency as a straight line in the strain. In our test on seven cubic crystals, a fifth to a third of its rise over the first-order value came from that simplification.", "In our test, a finer set of wavevectors typically moved the Grüneisen parameter of a group of modes by under 0.1, but by up to 0.4, and its mean frequency by up to 6%.", "The listed modes are at the volume of 0 K, and their Grüneisen parameters are for pressure from all sides. A single mode's is less sure than a group's, above all at a low frequency.", "In a metal the axes are much less sure than their mean.", "Left out are defects, melting and other changes of phase, and any anharmonicity beyond the modes' shift with strain.", "A mean coefficient is over the directions, and at one temperature unless a range is named. The bulk moduli are Reuss's bound. Those at 0 and 300 K are the static lattice's at those temperatures' volumes, so they have only the softening that comes from swelling. The modes are grouped by frequency, and their Grüneisen parameters are weighted by heat capacity. Those, the thermal pressures and any compliances are at the volume of 0 K with zero-point motion, and the mean coefficient is the thermal pressure over three times the modulus there.", "Wavevectors q are in the reciprocal axes of the conventional cell.", "The values leave out spin–orbit coupling."], "caution": "Some of these results are doubtful; see the notes after them.", "values": {"mean_linear_expansion_at_300_K_1e-6_per_K": 18.1, "expansion_by_axis_at_300_K_1e-6_per_K": {"a": 21, "b": 21, "c": 11.7}, "thermal_pressure_by_axis_at_300_K_MPa_per_K": {"a": 2.8, "b": 2.8, "c": 2.5}, "compliances_at_0_K_per_TPa": {"S11 + S12": 12.6, "S13": -5.57, "S33": 17.2}, "mean_linear_expansion_by_temperature_1e-6_per_K": {"100 K": 14.9, "200 K": 17.5, "300 K": 18.1, "400 K": 18.3, "500 K": 18.4, "700 K": 18.6, "1000 K": null, "1300 K": null}, "mean_linear_expansion_from_300_to_1000_K_1e-6_per_K": null, "fully_quasi_harmonic_expansion_at_300_K_1e-6_per_K": 19.9, "electrons_part_of_expansion_1e-6_per_K": 0.1, "mean_gruneisen_parameter_at_300_K": 1.69, "mean_frequency_by_third_of_the_modes_cm-1": {"lowest": 64, "middle": 98, "highest": 148}, "gruneisen_parameter_by_third_of_the_modes": {"lowest": 1.4, "middle": 1.8, "highest": 2.0}, "part_of_mean_expansion_by_third_of_the_modes_1e-6_per_K": {"lowest": 4.8, "middle": 6.3, "highest": 6.8}, "thermal_pressure_at_300_K_MPa_per_K": 2.7, "zero_point_swelling_percent_of_volume": 0.43, "volume_at_300_K_Å3_per_atom": 26.03, "density_at_300_K_g_per_cm3": 6.45, "static_bulk_modulus_GPa": 50, "bulk_modulus_at_0_K_GPa": 50, "bulk_modulus_at_300_K_GPa": 47, "heat_capacity_at_constant_pressure_at_300_K_J_per_K_mol_atoms": 25.3, "specific_heat_at_300_K_J_per_g_K": 0.25, "electrons_part_of_heat_capacity_J_per_K_mol_atoms": 0.2, "calculated_wavevectors": [{"at": "q = (1/4, 1/4, 0)", "modes_as_cm-1_and_gruneisen_parameter": [[43, 1.4], [46, 1.0], [54, 1.2], [61, 1.4], [67, 1.2], [68, 1.6], [71, 1.3], [75, 1.4], [78, 1.9], [79, 1.1], [79, 1.8], [86, 1.5], [87, 1.8], [89, 1.9], [89, 1.9], [93, 1.8], [107, 1.9], [111, 1.8], [113, 1.5], [122, 2.1], [131, 2.0], [133, 2.3], [133, 1.9], [138, 1.9], [139, 2.0], [144, 1.9], [146, 1.8], [154, 1.7], [181, 2.04], [181, 2.04]]}]}, "measured": ["Measured: density 6.63 g/cm³ (CaBe2Ge2 type, measured density).", "Measured: volume 24.92 Å³/atom (diffraction)."], "structure": {"origin_choice": 2, "cell": {"a": 4.765, "c": 11.27}, "sites": [["Ba", "2c", 0.25, 0.25, 0.2421], ["Zn", "2a", 0.75, 0.25, 0], ["Zn", "2c", 0.25, 0.25, 0.6346], ["Sn", "2b", 0.75, 0.25, 0.5], ["Sn", "2c", 0.25, 0.25, 0.8723]], "relaxed_in": "r²SCAN", "starting_structure": "a measured one from the Crystallography Open Database"}, "ground_state": {"method": "r²SCAN", "program": "dft", "energy_above_hull_meV_per_atom": 0, "magnetic_order": "none"}, "notes_on_the_results": {"notes": ["The wavevectors were chosen by the learned potentials PET-OMAD and PET-MAD, which give 22.5 and 19.2 × 10⁻⁶/K for the mean coefficient at 300 K, on structures that the potentials relaxed and DFT didn't. In our tests such a set typically missed a denser one's mean coefficient by 1%, and one time in ten by 4%, and an axis by three times as much.", "By 1000 K its length along an axis has changed by over 1.7%, beyond which this first-order theory isn't trusted. At face value, and if the crystal stays solid, its mean coefficients in 10⁻⁶/K are 18.7 at 1000 K, 18.9 at 1300 K and an average of 18.5 from 300 to 1000 K, none of which is counted as a result.", "No mode at these wavevectors has a negative Grüneisen parameter.", "In DFT the crystal has no imaginary mode at the wavevectors that were calculated for these numbers, near the volume that zero-point motion gives it. The electrons are smeared by 0.25 eV, which can hide an instability that comes from states near the Fermi level. The crystal is stable throughout the zone in the learned potentials PET-OMAD, PET-MAD and PET-OMat, on structures that the potentials relaxed and DFT didn't.", "In its harmonic spectrum, by frozen waves, a mode at Γ or on the zone's boundary is too soft, beside the calculation's noise, to be sure of its frequency or that it's real."]}, "run_times": {"this_property": ["The learned potential PET-OMAD, relaxation, and quasi-harmonic phonons in supercells (10-atom unit cell): 88 s on 4 vCPUs (AMD EPYC).", "The learned potential PET-MAD, relaxation, and quasi-harmonic phonons in supercells (10-atom unit cell): 93 s on 4 vCPUs (AMD EPYC).", "The learned potential PET-OMat, relaxation, and quasi-harmonic phonons in supercells (10-atom unit cell): 84 s on 4 vCPUs (AMD EPYC).", "r²SCAN single point, 16 runs (10 atoms, 256 k-points): 14 to 34 s each on 4 vCPUs, summing to 6.8 min.", "r²SCAN single point, 20 runs (40 atoms, 36 k-points): 55 s to 2.3 min each on 16 vCPUs (Intel Xeon), summing to 32 min.", "Together these used 9.3 vCPU-hours."]}}